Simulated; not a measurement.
{"formula": "HfTaRu2", "space_group": "Fm-3m", "property": "optical response and colour of a metal", "method": {"name": "r²SCAN", "program": "dft", "known_error": "In our tests on 21 metals, its reflectance near 633 nm missed the measured one by 4 percentage points in the median, but by 19 to 28 in copper, TiN and AuAl₂, and in an earlier test by 38 in VN."}, "notes": ["The spectrum is that of independent particles, without local fields or spin–orbit coupling. The free electrons' damping isn't calculated, but taken as 0.1 eV. The transitions between bands are smeared by 0.1 eV, and their lifetimes, which would smooth peaks and dips, are left out.", "A reflectance is a flat surface's at normal incidence, and the colour is that of its mirror reflection in daylight. They and ε are means over polarisations. The film is free-standing and has that mean ε, and the sunlight is AM1.5G. The sphere is far smaller than the wavelength, and a value for a range is a mean over photon energy. The dip is the lowest clear local minimum from 390 to 750 nm, and its place is only rough.", "These are the figures of the magnetic order that is given, and can change much with that order. The plasma energy and colour can be far off if the moments are false.", "The lowest plasmon is taken as the first energy at which ε₁ rises through zero with an ε₂ under 2, or under 5 if that zero is sharp. The strongest peak of energy loss can lie far higher. Over 8 eV ε₁ often grazes zero, so the plasmon can be many eV wide, and another zero could have counted. Its energy hasn't been tested against measurement."], "caution": "The crystal's structure or ground state is in some doubt; see the notes after the results.", "structure": {"cell": {"a": 6.38}, "sites": [["Hf", "4a", 0, 0, 0], ["Ta", "4b", 0.5, 0.5, 0.5], ["Ru", "8c", 0.25, 0.25, 0.25]], "relaxed_in": "r²SCAN", "starting_structure": "a calculated one from the Alexandria database"}, "values": {"unscreened_plasma_energy_of_free_electrons_eV": 5.15, "lowest_plasmon_eV": 15.83, "interband_onset_eV": null, "reflectance_percent": {"450 nm": 52, "550 nm": 49, "633 nm": 44, "650 nm": 43}, "permittivity_at_633_nm": {"ε1": 13, "ε2": 15}, "dip_in_reflectance": {"wavelength_nm": 700, "reflectance_percent": 42}, "interband_ε2": {"0.5 eV": 71, "0.75 eV": 31, "1 eV": 16, "1.25 eV": 15, "1.5 eV": 14, "2 eV": 15, "3 eV": 23, "5 eV": 13}, "colour_CIELAB": {"L*": 75, "a*": -2, "b*": -4, "C*": 4}, "sunlight_absorbed_by_an_opaque_piece_percent": 45, "daylight_through_a_10_nm_film_percent": 21, "absorption_of_a_small_sphere_in_water_um2_per_um3": {"400 to 700 nm": 8.4, "700 to 1350 nm": 7.2}, "mean_interband_ε2_from_800_to_2500_nm": 25}, "ground_state": {"method": "r²SCAN", "program": "dft", "energy_above_hull_meV_per_atom": 56, "magnetic_order": "ferromagnetic", "kind_of_order_is_decided_in_this_method": false}, "notes_on_the_results": {"notes": ["The mean ε₁ first rises through zero at 1.35 eV, but with an ε₂ of 16 that is too damped to count as a plasmon. The lowest zero that is sharp, or has little loss, is the plasmon at 15.83 eV.", "Up to 8 eV, the mean ε₂ of the transitions between bands has a local peak of 24 at 2.8 eV. It is already over 1 at 0.3 eV, the lowest energy that is looked at, so no onset is given. A clear window, in which it stays under 1 just above the plasmon, is looked for only where the plasmon lies under 5 eV.", "Between 0.5 and 5 eV, a small sphere of it in water absorbs with its most prominent peak at 1.44 eV, where its cross-section for each volume is 8.9 μm² per μm³ and ε is 2.3 + 15i. By 5 eV that cross-section has risen further, to 42. The sphere's plasmon needs ε₁ near −3.5 and a small ε₂.", "The remaining notes are on the crystal's structure and ground state.", "The magnetic order is undecided, since the lowest states are too close to rank with confidence. DFT often gives a metal weak moments that the real one lacks, so this one's may not be real."]}, "run_times": {"this_property": ["r²SCAN single point with independent-particle optics (4 atoms, 15×15×15 k-mesh, 78 bands, k·p interpolation between the k-points, spin-polarised): 66 s on 4 vCPUs (AMD EPYC)."]}}